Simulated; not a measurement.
{"formula": "ScCoC2", "space_group": "P4/nmm", "property": "plasma frequency and Fermi velocity", "method": {"name": "r²SCAN", "program": "The DFT code and BoltzTraP2 26.3.1", "known_error": "In our tests on 28 metals, its plasma frequencies missed the measured ones by 13% in the median and were mostly too high, most of all in the magnets Fe and FeSn, at 1.7 and 2.6 times the measured."}, "notes": ["BoltzTraP2 interpolated the bands from 594 irreducible k-points. The sums over the Fermi surface are at 300 K, without spin–orbit coupling. The plasma frequency is Drude's, unscreened. All electrons are taken to have one mean free path λ, which isn't calculated. Correlations that make electrons heavier are left out.", "The remaining notes are on the crystal's structure and ground state.", "A real form can lie above another if it is made at high pressure or temperature. DFT can also misrank two forms, as r²SCAN puts rutile above anatase, and hcp Co above bcc.", "r²SCAN puts the magnetic metals Cr, Fe and Co too low in energy beside many of their compounds, so one that has been made can seem unstable, most of all where that element is among its competing phases."], "values": {"plasma_frequency_eV": 2.81, "rms_fermi_velocity_1e5_m_per_s": 5.16, "resistivity_times_mean_free_path_1e-16_ohm_m2": 32.4, "lowest_plasma_frequency_eV": 2.5, "highest_plasma_frequency_eV": 3.34, "resistivity_times_mean_free_path_along_best_axis_1e-16_ohm_m2": 24.5, "resistivity_times_mean_free_path_along_worst_axis_1e-16_ohm_m2": 38.7}, "structure": {"origin_choice": 2, "cell": {"a": 3.339, "c": 7.173}, "sites": [["Sc", "2c", 0.25, 0.25, 0.346], ["Co", "2a", 0.75, 0.25, 0], ["C", "2c", 0.25, 0.25, 0.6533], ["C", "2c", 0.25, 0.25, 0.8502]], "relaxed_in": "r²SCAN", "starting_structure": "a calculated one from the Materials Project"}, "ground_state": {"method": "r²SCAN", "program": "dft", "energy_above_hull_meV_per_atom": 9, "magnetic_order": "none"}, "notes_on_the_results": {"notes": ["The plasma frequency is 2.50 eV in the ab plane and 3.34 along c, with a root mean square of 2.81.", "The resistivity times λ is 38.7 × 10⁻¹⁶ Ω m² in the ab plane and 24.5 along c, with a harmonic mean of 32.4.", "The remaining notes are on the crystal's structure and ground state.", "Another structure of this formula, one built by analogy with a form of LuCoC₂, in space group Amm2, lies 7 meV per atom below the crystal."]}, "run_times": {"this_property": ["r²SCAN single point with band energies, 2 runs (8 atoms, 576 k-points): 13 s (bands at 105 k-points) and 16 s (bands at 243 k-points) on 4 vCPUs (AMD EPYC).", "r²SCAN single point with band energies, 3 runs (8 atoms, 576 k-points): from 8 s (bands at 320 k-points) to 10 s (bands at 594 k-points) on 16 vCPUs (AMD EPYC), summing to 27 s.", "BoltzTraP2, band interpolation and Boltzmann transport, 3 runs (8 atoms, 7 bands): from 3 s (105 irreducible k-points) to 5 s (594 irreducible k-points) on 4 vCPUs (AMD EPYC), summing to 11 s.", "Together these used 9.9 vCPU-minutes."]}}